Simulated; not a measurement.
{"formula": "Mg4Pt2Ga3", "space_group": "C2/m", "property": "relaxed structure and formation energy", "method": {"name": "r²SCAN", "program": "our DFT code", "known_error": "On alloys and other crystals with few anions or none in our tests, it missed measured formation enthalpies by 0.05 eV per atom and volumes by 1.5% on average. Its competing phases and elements may have used any of our builds. Put on one zero, their energies agreed within 0.13 meV per atom in nine of ten, but about one magnetic run in fifty ended in another state."}, "notes": ["A learned potential took the relaxation's first steps, and DFT finished it. No distortion of lower symmetry was looked for, except any that an order of spins or orbitals brings, so the crystal may be unstable against one.", "The values with spin–orbit coupling rest on a further run, with no atom moved. All the others leave it out. In our tests on six compounds, our DFT code and VASP differed by 0.01 eV per atom on average in the coupling's effect on the formation energy.", "The hull is built from a list of measured and predicted phases of these elements, in the same method. Most of those were relaxed by a learned potential and then loosely by DFT, which in a few left the potential's cell as it was.", "In our tests the cohesive energies of 22 transition metals missed by 0.4 eV per atom on average, and a compound carries its elements' errors in proportion.", "The states at the Fermi level are averaged over about 0.1 eV.", "A label such as Mg1 counts that element's sites, in the structure's order.", "The formation energy is relative to hcp Mg, fcc Pt and α-Ga.", "Our list of phases has no other structure of this formula, so none was compared."], "structure": {"cell": {"a": 13.825, "b": 4.242, "c": 5.515, "beta": 98.18}, "sites": [["Mg", "4i", 0.2134, 0, 0.1802], ["Mg", "4i", 0.4142, 0, 0.6286], ["Pt", "4i", 0.4023, 0, 0.1098], ["Ga", "2a", 0, 0, 0], ["Ga", "4i", 0.1439, 0, 0.6672]], "relaxed_in": "r²SCAN", "before_relaxation": {"source": "a calculated one from the Alexandria database", "space_group": "C2/m", "cell": {"a": 13.869, "b": 4.301, "c": 5.565, "beta": 98.91}, "sites": [["Mg", "4i", 0.2128, 0, 0.1813], ["Mg", "4i", 0.4146, 0, 0.6286], ["Pt", "4i", 0.4005, 0, 0.1066], ["Ga", "2a", 0, 0, 0], ["Ga", "4i", 0.1423, 0, 0.6655]]}}, "values": {"formation_energy_eV_per_atom": -0.568, "energy_above_hull_meV_per_atom": 68, "cohesive_energy_eV_per_atom": 3.54, "band_gap_eV": 0.0, "states_at_fermi_level_per_eV_per_atom": 0.25, "unenhanced_sommerfeld_coefficient_mJ_per_K2_per_mol_of_atoms": 0.59, "density_g_per_cm3": 7.23, "volume_Å3_per_atom": 17.79, "magnetic_order": "none", "formation_energy_with_spin_orbit_eV_per_atom": -0.556, "band_gap_with_spin_orbit_eV": 0.0, "states_at_fermi_level_with_spin_orbit_per_eV_per_atom": 0.25, "dimensions_of_bonding": 3, "is_polar": false, "nearest_neighbours_Å": {"Pt–Ga": 2.58, "Mg–Pt": 2.68}, "neighbours": {"Mg1": "3 Pt (1 at 2.69 and 2 at 2.98 Å), 5 Ga (1 at 2.86, 2 at 2.94 and 2 at 2.98 Å) and 5 Mg (2 at 3.04, 2 at 3.17 and 1 at 3.44 Å)", "Mg2": "3 Pt (1 at 2.68, 1 at 2.73 and 1 at 2.84 Å), 4 Ga (2 at 2.73 and 2 at 3.07 Å) and 4 Mg (1 at 2.93, 2 at 3.04 and 1 at 3.44 Å)", "Pt": "4 Ga (2 at 2.58 and 2 at 2.63 Å) and 6 Mg at 2.68 to 2.98 Å", "Ga1": "4 Pt at 2.63 Å, 2 Ga at 2.89 Å and 6 Mg (2 at 2.98 and 4 at 3.07 Å)", "Ga2": "2 Pt at 2.58 Å, 6 Mg at 2.73 to 2.98 Å and 1 Ga at 2.89 Å"}, "shortest_distances_of_other_pairs_Å": {"Pt–Pt": 3.11}, "lowest_mixture_of_other_formulas": [{"formula": "Mg2PtGa", "space_group": "P6_3/mmc", "share_of_atoms": 0.762, "formation_energy_eV_per_atom": -0.709, "structure_is_from": "OQMD"}, {"formula": "MgPtGa2", "space_group": "Cmcm", "share_of_atoms": 0.127, "formation_energy_eV_per_atom": -0.637, "structure_is_from": "OQMD"}, {"formula": "Mg2Ga5", "space_group": "I4/mmm", "share_of_atoms": 0.111, "formation_energy_eV_per_atom": -0.137, "structure_is_from": "the Materials Project"}], "energy_above_that_mixture_meV_per_atom": 68}, "notes_on_the_results": {"notes": ["No moments survive from a start with parallel spins."]}, "run_times": {"relaxation_and_ground_state": ["The learned potential PET-MAD, first guess at the structure, which DFT may not use (9 atoms): 11 s on 4 vCPUs (AMD EPYC).", "Our DFT code, r²SCAN single point, 3 runs (9 atoms): from 11 s (64 k-points, spin-polarised) to 21 s (200 k-points, spin-polarised, light settings) on 4 vCPUs, summing to 43 s.", "Our DFT code, r²SCAN single point (9 atoms, 576 k-points): 10 s on 16 vCPUs (AMD EPYC).", "Our DFT code, r²SCAN relaxation (9 atoms, 270 k-points, 6 steps): 13 s on 16 vCPUs (AMD EPYC).", "Our DFT code, r²SCAN single point with band energies (9 atoms, 288 k-points, bands at 404 k-points): 11 s on 16 vCPUs (AMD EPYC).", "Our DFT code, r²SCAN single point with density of states (9 atoms, 120 k-points, 960-point k-mesh for the density of states): 9 s on 16 vCPUs (AMD EPYC).", "Our DFT code, r²SCAN+SOC single point with density of states (9 atoms, 120 k-points, 960-point k-mesh for the density of states): 32 s on 16 vCPUs (AMD EPYC).", "Together these used 24 vCPU-minutes."]}}